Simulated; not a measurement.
{"formula": "Y2O2Te", "space_group": "I4/mmm", "property": "point defect", "of": {"defect": "F on O's site"}, "method": {"name": "HSE06 supercell at one k-point, with the atoms held where r²SCAN left them after a search in PBEsol, and corrected for its size", "program": "VASP 6.6.1, with our DFT code for the band gap and the permittivities, and pydefect 0.10.1 for the correction"}, "notes": ["Charges from +1 to −1 were calculated, in a supercell of 60 atoms whose images lie 11.1 Å apart. There, at one mean-value k-point, away from Γ, VASP relaxed ten defect structures with PBEsol, and then, with r²SCAN, the best at each charge that the defect held. A relaxation stops, often at its first step in the second functional, once it is predicted to gain under 4 meV more in the first or 8 meV in the second, and that gain is counted. One that runs out of steps may have up to 50 meV left. The size correction (after Kumagai and Oba) uses a static permittivity of 14 to 28 by axis.", "Only the nearest neighbours are listed, so longer bonds may be left out.", "A shallow level's depth isn't the hybrid's own, since the model takes its mass and permittivity from the study in r²SCAN.", "The remaining notes are on the crystal's structure and ground state.", "The gap in r²SCAN is typically 20 to 30% too narrow, by our tests."], "caution": "Some of these results are doubtful; see the notes after them.", "structure": {"cell": {"a": 3.924, "c": 12.464}, "sites": [["Y", "4e", 0, 0, 0.3367], ["O", "4d", 0, 0.5, 0.25], ["Te", "2a", 0, 0, 0]], "relaxed_in": "r²SCAN", "starting_structure": "a calculated one from the Materials Project"}, "values": {"host_band_gap_eV": 1.65, "stable_charges": [1, 0], "transition_levels": [{"charges": "+1/0", "above_valence_band_eV": 1.6, "below_conduction_band_eV": 0.05, "kind": "shallow donor"}]}, "ground_state": {"method": "r²SCAN", "program": "our DFT code", "energy_above_hull_meV_per_atom": 0, "magnetic_order": "none"}, "notes_on_the_results": {"notes": ["VASP then ran HSE06 on two of the defect's structures and on the perfect cell, with the atoms held. Those are the states that were stable in r²SCAN or might become so, and the hybrid hasn't tested any other charge. The valence-band top is the perfect cell's highest level, moved by r²SCAN's step from its k-point to the true top, and the gap of 1.7 eV is HSE06's by our DFT code. These values leave out spin–orbit coupling, which narrows the ground state's gap by 0.02 eV.", "As the Fermi level rises through the gap, the defect's charge goes from +1 to 0. (+1/0) is shallow: no deeper state of its electron was found, and a hydrogen-like model with a calculated band mass of 1.7 free-electron masses binds it by roughly 0.047 eV. No negative state was found to be stable in the gap.", "Counting from the valence-band top, the study from r²SCAN's energies, in the same gap, has (+1/0) shallow, about 0.047 eV from the conduction-band bottom by a hydrogen-like model.", "At a charge of +1, it has 4 Y at 2.37 Å and 4 O at 2.72 Å, where O had 4 Y at 2.24 Å and 4 O at 2.77 Å.", "In HSE06 some of the charge is in a band at a charge of 0, so that state is left out.", "At a charge of −1 the extra electrons spread widely from each of the search's usual starting structures that settled in PBEsol, whose conduction band lies too low. So four distorted starting structures were relaxed again at a k-point where that band lies 0.23 eV higher. None gave a settled structure with those electrons localised in the gap. A DX centre isn't ruled out.", "These further numbers aren't settled. A state at a charge of 0 isn't counted, since some of the charge is in a band. If it is counted, then by HSE06's own states, at +1 and 0, (+1/0) lies 0.02 eV inside the conduction band. The energy of so spread an electron depends on the cell. At its one k-point, the perfect crystal's lowest empty level lies 0.25 eV above the conduction-band bottom, and the electron gains up to 0.11 eV by exchange with itself."], "on_the_method": {"known_error": "Twenty donors' levels were 0.13 eV from measured ones on average, but the eight deeper than 0.1 eV were 0.3 off and the worst 1.2."}}, "run_times": {"this_property": ["Our DFT code, r²SCAN single point (5 atoms, 100 k-points): 4 s on 4 vCPUs (AMD EPYC).", "Our DFT code, HSE06 single point with band energies (5 atoms, 147 k-points, bands at 4 k-points): 6.1 min on 16 vCPUs (AMD EPYC).", "Our DFT code, r²SCAN single point with band energies (5 atoms, 243 k-points, bands at 4 k-points): 5 s on 4 vCPUs (AMD EPYC).", "Our DFT code, r²SCAN DFPT Γ-point phonons, permittivity and Born charges with their ground state (5 atoms, 147 k-points, further k-points of its own for the field's response): 34 s on 4 vCPUs (AMD EPYC).", "pydefect, finite-size charge corrections, 10 runs: 2 to 3 s each on 4 vCPUs, summing to 22 s.", "Its runs, timed or not, include those on the perfect crystal, and the semilocal search for the defect's structures."]}}